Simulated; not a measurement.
{"film": "amorphous AlN", "guest": "Ti", "charge": "+1", "method": "Plane-wave PAW DFT in our DFT code, at Γ, in fixed periodic cells with one added atom of the guest. Many starts were proposed by a learned potential, and r²SCAN found every structure here, with a cutoff of 330 eV, coarse grids and a held total spin. Energies are single points at those structures, with a free spin and the program's search for lower electronic states, in r²SCAN, r²SCAN+rVV10 and PBEsol at 570 eV, and in HSE06 and DD-PBE0 at 510 eV. (The cutoffs are smooth, and the program's warnings quote their upper ends, 10% higher.) Another method may prefer another site, spin or path than r²SCAN's. DD-PBE0 is PBE0 with 1/ε∞ of exact exchange, here 0.23. A full shell with a wide gap was tested for a magnetic state only in r²SCAN. There is no spin–orbit coupling, and no thermal or zero-point term. A cell's highest filled and lowest empty Kohn–Sham levels are given where they lie at the guest, shifted for its images, which can put them outside the gap.", "cells": "The film is modelled by 6 periodic cells, with no surface, which were chosen from 12 for a low energy and a wide gap. First the learned potential PET-MAD-S 1.6 quenched them from the melt at a median rate of about 100 K/ps, with springs to keep hot anions from pairing. r²SCAN, in an earlier build of our DFT code, then aged each by keeping whichever of over 100 local disturbances lowered it, and r²SCAN+rVV10 relaxed it to zero stress. This record uses 3 of them.", "check_against_measurements": "This film and charge haven't been checked. In the method's main check, which it missed, singly charged ions' barriers in SiO₂ and As₂Se₃ were about a quarter too low. Six looser comparisons were from 56% too low to 31% too high, and four disputed or doubtful measurements were missed by factors of 2 to 9.", "known_errors": "Cells' barriers scatter by a median 21% of their mean. A missed chain leaves a barrier too high, and a missed site too low. Searched twice as hard from another seed, 11 barriers under 2.8 eV moved by a mean of 7% (37% at worst). Higher ones are usually too high: 11 moved by a mean of 12% (39% at worst), mostly downwards. The RPA, at r²SCAN's structures, differed from 113 full shells' barriers by a mean of 4%, and VASP's r²SCAN from 14 barriers by 1%. In cells four times as large, 9 barriers at charge +1 moved by a mean of 1.4%, and 3 other saddles weren't found again. Real films have rarer and deeper traps, and other defects, than a few small cells do.", "film_alone": {"atoms_in_a_cell": {"Al": 54, "N": 54}, "density_g_per_cm3": 3.11, "r²SCAN_permittivity_at_Γ_as_a_median_of_three_cells": {"static": 9.71, "optical": 4.26}, "gap_at_Γ_eV": {"r²SCAN": 2.81, "r²SCAN+rVV10": 2.77, "PBEsol": 2.27, "HSE06": 3.54, "DD-PBE0": 4.12}}, "definitions": "A cell's barrier is the highest top on the lowest chain of hops found that takes the guest from its lowest site to a site at least 10 Å away, and counts from the lowest site. The search, in r²SCAN, pulled the guest from the low sites in many directions, ran elastic bands between some of them, converged the saddles that mattered, and relaxed to both sides of each. The other methods were run only at the first site and r²SCAN's one or two highest tops, so they can miss their own highest. It's that atom's own barrier, with no field and no other defect. The charge is the whole cell's, and the barrier has no correction for its images. The film's strain energy is that of its atoms as they stand, with the guest taken away, over the untouched film. Its lasting change compares the last site with the first, each emptied and relaxed. Two of the film's atoms count as bonded up to 0.33 Å over their covalent radii's sum, unless both are Si, Ge, B or P and they share two or more N, O or C neighbours. A bond is listed as broken or made only if their distance also changes by over 0.5 Å, and a metal's contacts with metals, Si or Ge aren't listed.", "this_charge's_mean_energy_over_the_stablest_at_mid-gap_eV": {"r²SCAN": 0.0, "HSE06": 0.0}, "mean_barrier_eV": {"r²SCAN": 3.63, "r²SCAN+rVV10": 3.63, "PBEsol": 3.44, "HSE06": 3.69, "DD-PBE0": 3.68}, "methods_spread_percent_of_r²SCAN's": 7, "methods_agree_on_the_cells'_order": true, "rates": {"about": "log₁₀ of the rate a second of such a move, from each method's mean barrier, with an assumed prefactor of 10¹³ a second, no field, and the film and the charge unchanged. An error of 0.2 eV is 1.5 powers of ten at 400 °C.", "100 °C": {"r²SCAN": -36.0, "r²SCAN+rVV10": -36.0, "PBEsol": -33.5, "HSE06": -36.8, "DD-PBE0": -36.7, "r²SCAN's_slowest_and_fastest_cells": [-46.5, -27.9]}, "400 °C": {"r²SCAN": -14.2, "r²SCAN+rVV10": -14.2, "PBEsol": -12.8, "HSE06": -14.6, "DD-PBE0": -14.6, "r²SCAN's_slowest_and_fastest_cells": [-20.0, -9.7]}}, "by_cell": {"cell 1": {"search": "5 paths that a learned potential proposed, 581 pulls and 17 bands met 176 sites and 40 converged saddles, in 17,718 force calls, of which the last 1,198 gained little or nothing.", "barrier_eV": {"r²SCAN": 3.45, "r²SCAN+rVV10": 3.43, "PBEsol": 3.38, "HSE06": 3.48, "DD-PBE0": 3.48}, "r²SCAN": {"lowest_site": {"film's_bonds_changed": {"broken": {"Al–N": 5}, "made": {"Al–N": 5}}, "neighbours_Å": "N 1.85, N 1.99, N 2.31, N 2.39, Al 2.56, Al 2.72", "guest's_Bader_charge_e": 1.56, "cell's_moment_μB": 1.0, "guest's_Hirshfeld_moment_μB": 0.69, "highest_filled_level": {"over_the_film's_valence_edge_eV": 0.92, "share_on_the_guest": 0.56}, "lowest_empty_level": {"over_the_film's_valence_edge_eV": 2.13, "share_on_the_guest": 0.6}, "film's_strain_energy_eV": 5.07, "atoms_within_3.6_Å_of_the_guest_xyz": "N 0.17 1.14 -1.45; N -1.70 0.48 0.93; N 0.41 -0.99 2.05; N -1.22 -2.03 -0.36; Al 1.77 0.44 1.79; Al -2.59 -0.67 -0.25; Al 0.17 -2.54 0.95; Al -1.22 -0.22 2.64; Al 0.71 0.10 -2.97; Al -1.59 1.40 -2.31; N 1.11 -1.71 -2.57; Al 0.12 3.05 -1.36; Al -0.52 -2.57 -2.14; N -2.81 0.13 -1.91; Al 3.36 0.52 -0.26; N 1.74 -3.01 0.21"}, "highest_top": {"distance_from_the_lowest_site_Å": 3.4, "film's_bonds_changed_since_then": {"broken": {"Al–N": 7}, "made": {"Al–N": 6}}, "neighbours_Å": "N 2.06, N 2.21, N 2.25, N 2.25, N 2.33, Al 2.53, Al 2.63, Al 2.67", "guest's_Bader_charge_e": 1.39, "cell's_moment_μB": 1.0, "guest's_Hirshfeld_moment_μB": 1.28, "lowest_empty_level": {"over_the_film's_valence_edge_eV": 2.26, "share_on_the_guest": 0.62}, "film's_strain_energy_eV": 4.98, "atoms_within_3.6_Å_of_the_guest_xyz": "N 0.44 1.34 1.50; N -0.50 -1.77 -1.21; N 1.99 -0.95 0.44; N 1.28 1.39 -1.23; N -2.25 0.47 0.35; Al 0.65 -2.44 0.14; Al -2.25 -1.20 -0.66; Al -1.49 2.11 0.69; Al 2.53 0.14 -0.91; Al 0.95 2.54 0.15; Al 1.96 0.23 1.95; Al -0.61 -0.38 -2.69; N -0.15 -2.26 1.73; N -2.49 -0.31 -2.29; Al -0.65 1.67 3.01; N -0.60 3.49 -0.11"}, "hops": [{"top_eV": 0.66, "neighbours_at_the_top_Å": "N 1.85, N 1.99, N 2.35, Al 2.46, N 2.67", "next_site_eV": 0.2, "neighbours_there_Å": "N 1.91, N 2.10, N 2.23, N 2.25, Al 2.56, Al 3.13", "guest_moves_Å": 1.0, "film's_largest_move_Å": 1.1}, {"top_eV": 3.36, "neighbours_at_the_top_Å": "N 2.19, N 2.24, N 2.27, Al 2.45, Al 2.51, N 2.54, N 2.55, Al 2.60, N 2.61", "next_site_eV": 0.76, "neighbours_there_Å": "N 1.90, N 2.11, N 2.12, N 2.49, Al 2.53, Al 3.17", "guest_moves_Å": 2.1, "film's_largest_move_Å": 2.9}, {"top_eV": 3.45, "neighbours_at_the_top_Å": "N 2.06, N 2.21, N 2.25, N 2.25, N 2.33, Al 2.53, Al 2.63, Al 2.67", "next_site_eV": 1.9, "neighbours_there_Å": "N 1.99, N 2.03, N 2.07, N 2.46, N 2.74, N 2.80", "guest_moves_Å": 2.8, "film's_largest_move_Å": 1.4, "lesser_sites_passed": 4}, {"top_eV": 3.07, "neighbours_at_the_top_Å": "N 1.86, N 2.08, N 2.54, Al 2.55, Al 2.65, N 2.75", "next_site_eV": 2.0, "neighbours_there_Å": "N 1.89, N 1.99, N 2.22, Al 2.59, Al 2.62, N 2.76, N 2.79", "guest_moves_Å": 2.6, "film's_largest_move_Å": 1.4, "lesser_sites_passed": 1}, {"top_eV": 3.44, "neighbours_at_the_top_Å": "N 1.92, N 2.18, N 2.57, Al 2.58, N 2.62, Al 2.70, Al 3.04", "next_site_eV": 2.41, "neighbours_there_Å": "N 1.98, N 2.13, N 2.33, Al 2.46, N 2.48, Al 2.51, Al 2.57, Al 2.57, N 2.62", "guest_moves_Å": 2.7, "film's_largest_move_Å": 0.9, "lesser_sites_passed": 2}, {"top_eV": 2.82, "top_is": "the highest point of a pull or a band, as no saddle converged", "neighbours_at_the_top_Å": "N 1.94, N 1.98, N 2.37, Al 2.42, Al 2.60, N 2.75", "next_site_eV": 2.6, "neighbours_there_Å": "N 1.94, N 2.03, N 2.40, Al 2.43", "guest_moves_Å": 0.9, "film's_largest_move_Å": 0.7}], "film's_bonds_changed_at_the_end": {"broken": {"Al–N": 6}, "made": {"Al–N": 7}}, "lasting_change_in_the_film_eV": -2.94}}, "cell 2": {"search": "10 paths that a learned potential proposed, 516 pulls and 16 bands met 219 sites and 54 converged saddles, in 17,983 force calls, of which the last 4,292 gained little or nothing.", "barrier_eV": {"r²SCAN": 3.03, "r²SCAN+rVV10": 3.06, "PBEsol": 2.86, "HSE06": 3.09, "DD-PBE0": 3.08}, "r²SCAN": {"lowest_site": {"film's_bonds_changed": {"broken": {"Al–N": 7}, "made": {"Al–N": 6}}, "neighbours_Å": "N 1.96, N 1.98, N 2.12, N 2.16, N 2.38, N 2.84", "guest's_Bader_charge_e": 1.75, "cell's_moment_μB": 1.0, "guest's_Hirshfeld_moment_μB": 0.78, "highest_filled_level": {"over_the_film's_valence_edge_eV": 1.2, "share_on_the_guest": 0.7}, "lowest_empty_level": {"over_the_film's_valence_edge_eV": 2.47, "share_on_the_guest": 0.63}, "film's_strain_energy_eV": 6.14, "atoms_within_3.6_Å_of_the_guest_xyz": "N 1.02 -0.62 1.56; N -0.22 1.59 -1.16; N -1.86 -0.09 1.01; N -0.75 -1.44 -1.42; N 2.02 -0.31 -1.23; Al -2.42 -0.66 -0.86; Al 1.01 0.82 -2.32; Al 1.67 1.21 1.71; Al 1.13 -1.80 -1.76; Al -0.54 -0.90 2.57; N -0.03 2.12 1.88; Al -1.86 1.83 1.59; Al 1.20 2.79 -0.79; Al 1.98 -2.18 1.17; Al -1.96 2.30 -1.32; Al -0.62 -3.18 -0.68; N 1.17 -3.09 -0.36; N 2.56 2.19 0.43"}, "highest_top": {"distance_from_the_lowest_site_Å": 10.1, "film's_bonds_changed_since_then": {"broken": {"Al–N": 8}, "made": {"Al–N": 7}}, "neighbours_Å": "N 1.96, N 2.11, N 2.29, N 2.50, Al 2.54, Al 2.64, Al 2.68, Al 2.70, N 2.77", "guest's_Bader_charge_e": 1.01, "cell's_moment_μB": 1.0, "guest's_Hirshfeld_moment_μB": 0.73, "highest_filled_level": {"over_the_film's_valence_edge_eV": 0.91, "share_on_the_guest": 0.58}, "lowest_empty_level": {"over_the_film's_valence_edge_eV": 2.3, "share_on_the_guest": 0.68}, "film's_strain_energy_eV": 5.49, "atoms_within_3.6_Å_of_the_guest_xyz": "N 0.24 0.33 1.92; N 1.89 -0.63 -0.71; N -1.63 0.63 -1.47; N 1.17 2.18 -0.29; Al 2.38 0.87 0.21; Al -2.57 -0.55 -0.28; Al 0.21 -2.66 -0.14; Al -0.22 2.17 -1.60; N -2.28 -0.31 1.54; Al -1.46 1.23 2.07; Al -0.89 -1.26 2.36; Al 1.59 -0.41 -2.56; N 0.70 1.20 -2.86; Al -0.90 0.07 -3.14; N -0.12 -2.84 1.80; Al 0.46 3.18 1.15; N -1.42 2.89 1.36; Al 2.88 -2.07 -0.01"}, "hops": [{"top_eV": 2.19, "neighbours_at_the_top_Å": "N 1.89, N 1.91, N 2.29", "next_site_eV": 0.52, "neighbours_there_Å": "N 1.93, N 1.93, N 2.04, N 2.13, Al 2.88, N 2.88", "guest_moves_Å": 2.5, "film's_largest_move_Å": 2.1}, {"top_eV": 2.83, "neighbours_at_the_top_Å": "N 1.83, N 1.91, Al 2.51, Al 2.53, N 2.72, N 2.80, Al 3.08", "next_site_eV": 1.08, "neighbours_there_Å": "N 1.91, N 1.98, N 2.10, N 2.13, Al 2.47", "guest_moves_Å": 3.3, "film's_largest_move_Å": 1.9, "lesser_sites_passed": 6}, {"top_eV": 2.96, "neighbours_at_the_top_Å": "N 1.86, N 2.01, Al 2.46, N 2.60, N 2.71", "next_site_eV": 0.5, "neighbours_there_Å": "N 1.91, N 2.03, N 2.18, N 2.51, N 2.63, Al 2.74, N 2.85", "guest_moves_Å": 3.3, "film's_largest_move_Å": 1.4, "lesser_sites_passed": 4}, {"top_eV": 1.99, "neighbours_at_the_top_Å": "N 1.93, N 2.08, N 2.20, N 2.29, Al 2.41, N 2.52, N 2.63", "next_site_eV": 0.43, "neighbours_there_Å": "N 1.91, N 1.95, N 2.10, N 2.26, Al 2.60", "guest_moves_Å": 2.3, "film's_largest_move_Å": 1.6, "lesser_sites_passed": 4}, {"top_eV": 2.24, "neighbours_at_the_top_Å": "N 2.05, N 2.10, N 2.29, Al 2.54, N 2.84", "next_site_eV": 0.71, "neighbours_there_Å": "N 1.97, N 2.06, N 2.17, N 2.41, Al 2.57", "guest_moves_Å": 0.1, "film's_largest_move_Å": 0.7, "lesser_sites_passed": 3}, {"top_eV": 3.03, "neighbours_at_the_top_Å": "N 1.96, N 2.11, N 2.29, N 2.50, Al 2.54, Al 2.64, Al 2.68, Al 2.70, N 2.77", "next_site_eV": 2.55, "neighbours_there_Å": "N 1.91, N 2.08, N 2.28, N 2.63, Al 2.72, Al 2.94", "guest_moves_Å": 2.6, "film's_largest_move_Å": 1.8, "lesser_sites_passed": 3}], "film's_bonds_changed_at_the_end": {"broken": {"Al–N": 8}, "made": {"Al–N": 8}}, "lasting_change_in_the_film_eV": -0.45}}, "cell 3": {"search": "6 paths that a learned potential proposed, 530 pulls and 24 bands met 265 sites and 61 converged saddles, in 23,116 force calls, of which the last 4,018 gained little or nothing.", "barrier_eV": {"r²SCAN": 4.41, "r²SCAN+rVV10": 4.4, "PBEsol": 4.1, "HSE06": 4.5, "DD-PBE0": 4.49}, "r²SCAN": {"lowest_site": {"film's_bonds_changed": {"broken": {"Al–N": 11}, "made": {"Al–N": 9}}, "neighbours_Å": "N 1.95, N 1.97, N 2.06, N 2.31, N 2.42, Al 2.58", "guest's_Bader_charge_e": 1.69, "cell's_moment_μB": 1.0, "guest's_Hirshfeld_moment_μB": 0.75, "highest_filled_level": {"over_the_film's_valence_edge_eV": 1.49, "share_on_the_guest": 0.65}, "film's_strain_energy_eV": 5.82, "atoms_within_3.6_Å_of_the_guest_xyz": "N 0.45 -1.87 0.29; N -1.50 -0.25 1.25; N -0.57 -0.23 -1.96; N 1.89 0.40 1.26; N -0.59 2.32 0.37; Al 1.42 2.14 0.24; Al 0.97 -1.31 -2.12; Al 2.18 -1.48 0.44; Al -1.57 1.47 1.82; Al -2.80 -0.70 -0.08; N 1.99 1.68 -1.45; Al -1.96 2.29 -0.87; Al -0.95 -2.99 0.04; Al 1.02 0.29 2.99; N 2.60 -1.29 -1.37; Al -1.45 -1.54 2.62; Al -1.40 -1.94 -2.45; N -3.24 0.96 -0.82; Al -0.49 1.15 -3.27"}, "highest_top": {"distance_from_the_lowest_site_Å": 6.3, "film's_bonds_changed_since_then": {"broken": {"Al–N": 9}, "made": {"Al–N": 8}}, "neighbours_Å": "N 1.81, N 1.89, N 2.28, Al 2.52, N 2.66", "guest's_Bader_charge_e": 1.55, "cell's_moment_μB": 1.0, "guest's_Hirshfeld_moment_μB": 0.64, "highest_filled_level": {"over_the_film's_valence_edge_eV": 0.53, "share_on_the_guest": 0.37}, "lowest_empty_level": {"over_the_film's_valence_edge_eV": 2.09, "share_on_the_guest": 0.44}, "film's_strain_energy_eV": 8.63, "atoms_within_3.6_Å_of_the_guest_xyz": "N -1.50 0.54 -0.86; N 1.19 -0.75 -1.27; N 0.23 2.04 0.99; Al -1.71 1.74 0.55; Al -0.84 -2.33 -0.48; N 1.97 -0.60 1.67; Al 2.65 -0.49 -0.09; Al 1.27 1.10 2.26; N 0.01 -2.78 1.06; Al 1.52 2.57 -0.40; Al 1.53 0.52 -2.62; N -2.48 0.67 1.83; N 3.00 1.31 -0.32; N 1.00 2.31 -2.19; Al 1.35 -2.28 2.17; N -0.70 -2.43 -2.37; Al -3.24 0.12 -1.25; Al 1.19 -2.41 -2.22"}, "hops": [{"top_eV": 3.79, "top_is": "the highest point of a pull or a band, as no saddle converged", "neighbours_at_the_top_Å": "N 1.84, N 1.94, N 1.98, N 2.16, Al 2.42, Al 2.44", "next_site_eV": 0.97, "neighbours_there_Å": "N 1.83, N 1.92, N 2.22, N 2.25, N 2.31, Al 2.59, Al 2.65", "guest_moves_Å": 3.5, "film's_largest_move_Å": 1.0, "lesser_sites_passed": 1}, {"top_eV": 3.33, "neighbours_at_the_top_Å": "N 1.77, N 2.05, N 2.25, Al 2.53, N 2.58, N 2.62, N 2.74", "next_site_eV": 0.41, "neighbours_there_Å": "N 1.81, N 2.10, N 2.14, N 2.19, N 2.34, Al 2.57", "guest_moves_Å": 2.2, "film's_largest_move_Å": 2.3, "lesser_sites_passed": 3}, {"top_eV": 4.13, "top_is": "the highest point of a pull or a band, as no saddle converged", "neighbours_at_the_top_Å": "N 1.87, N 2.12, N 2.13, N 2.24, N 2.51, Al 2.56", "next_site_eV": 0.86, "neighbours_there_Å": "N 1.94, N 1.99, N 1.99, N 2.17, Al 2.52", "guest_moves_Å": 2.7, "film's_largest_move_Å": 2.4, "lesser_sites_passed": 6}, {"top_eV": 3.84, "neighbours_at_the_top_Å": "N 1.88, N 1.88, N 1.96, Al 2.55, Al 3.30", "next_site_eV": 2.0, "neighbours_there_Å": "N 1.87, N 1.99, N 2.28, N 2.30, N 2.39, Al 2.47, Al 2.65, N 2.81", "guest_moves_Å": 2.6, "film's_largest_move_Å": 2.5}, {"top_eV": 4.41, "neighbours_at_the_top_Å": "N 1.81, N 1.89, N 2.28, Al 2.52, N 2.66", "next_site_eV": 0.48, "neighbours_there_Å": "N 1.96, N 1.96, N 2.19, Al 2.58, Al 3.08", "guest_moves_Å": 4.4, "film's_largest_move_Å": 1.0, "lesser_sites_passed": 3}, {"top_eV": 3.61, "neighbours_at_the_top_Å": "N 1.88, N 2.07, N 2.22, Al 2.41, N 2.60, Al 2.77", "next_site_eV": 3.33, "neighbours_there_Å": "N 1.91, N 1.96, N 2.13, N 2.26, Al 2.40, Al 3.24", "guest_moves_Å": 3.2, "film's_largest_move_Å": 2.1, "lesser_sites_passed": 2}], "film's_bonds_changed_at_the_end": {"broken": {"Al–N": 15}, "made": {"Al–N": 15}}, "lasting_change_in_the_film_eV": -2.17}}}, "doubts": ["Some of these results are doubtful; see the notes after them."], "notes_on_the_results": {"doubts": ["At the highest top in cell 1, in r²SCAN, r²SCAN+rVV10, PBEsol and HSE06, an electron lies in the film, away from the guest.", "At the highest top in cell 1, in DD-PBE0, much of the spin lies in the film, away from the guest.", "At the highest top in cell 1, the state in HSE06 and DD-PBE0 has a moment of about 3 μB, but the structure was found with 1.", "The search in cell 1 was still finding lower chains or sites near its end."]}, "run_times": ["further relaxations at one charge, in r²SCAN at the searches' cutoff, in our DFT code, 3 runs (109 atoms): 96 to 146 s each on one H100.", "a stretch of the search for hops, in r²SCAN at the searches' cutoff, in our DFT code, 8 runs (109 atoms): 588 to 2,814 s each on one H100.", "searches for saddles and their ends with a learned potential, and not DFT, 6 runs (109 atoms): 452 to 615 s each on one shared H100.", "saddles from proposed paths, in r²SCAN at the searches' cutoff, in our DFT code, 3 runs (109 atoms): 177 to 324 s each on one H100.", "single points in r²SCAN, with the search for lower states, in our DFT code, 12 runs (108 to 109 atoms): 56 to 579 s each on 8 vCPUs (AMD EPYC 9755).", "single points in r²SCAN, then r²SCAN+rVV10, then PBEsol, with the search for lower states, in our DFT code, 8 runs (109 atoms): 125 to 202 s each on 8 vCPUs (AMD EPYC 9755).", "single points in HSE06, then DD-PBE0, with the search for lower states, in our DFT code, 8 runs (109 atoms): 23 to 31 s each on one H100.", "relaxations of the film with the guest taken out, in r²SCAN at the searches' cutoff, in our DFT code, 3 runs (108 atoms): 197 to 296 s each on 4 vCPUs (AMD EPYC 9755).", "bands that could complete a lower chain, in r²SCAN at the searches' cutoff, in our DFT code, 3 runs (109 atoms): 70 to 97 s each on one H100."]}